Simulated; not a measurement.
{"formula": "Li6PdH8", "space_group": "Fm-3m", "property": "band gap", "method": {"name": "HSE06, without phonons or spin–orbit coupling", "program": "dft", "known_error": "In our tests HSE06 closed several narrow gaps, of up to 0.3 eV, and an optical one of 0.75 eV. A zero can also be false where the real crystal has a lower symmetry."}, "notes": ["The run keeps the crystal's symmetry, so it could miss a gap that needs orbitals or charges to order."], "caution": "The crystal's structure or ground state is in some doubt; see the notes after the results.", "values": {"band_gap_eV": 0.0, "sizes_of_the_largest_moments_within_atomic_spheres_μB": {"Pd": 0.57}}, "structure": {"cell": {"a": 8.031}, "sites": [["Li", "24d", 0, 0.25, 0.25], ["Pd", "4a", 0, 0, 0], ["H", "8c", 0.25, 0.25, 0.25], ["H", "24e", 0.2213, 0, 0]], "relaxed_in": "r²SCAN", "starting_structure": "a calculated one, made by putting other elements into a structure from the Materials Project or the Crystallography Open Database and relaxing it with the learned potential PET-OMat"}, "ground_state": {"method": "r²SCAN", "program": "dft", "energy_above_hull_meV_per_atom": 61, "band_gap_eV": 0.0, "magnetic_order": "antiferromagnetic"}, "notes_on_the_results": {"notes": ["The remaining notes are on the crystal's structure and ground state.", "Only some starts reach its moments, and DFT often gives such a metal moments that the real one lacks, so this one's may not be real.", "In its magnetic order, a distortion strains the crystal by up to 0.3%, which is averaged out in the structure that is given.", "The ground state's Fermi level lies about 1.9 eV above a gap of about 0.8 eV, with 4 electrons between them for every 30 atoms."]}, "run_times": {"this_property": ["HSE06 single point with band energies, 2 runs (30 atoms, 64 k-points, bands at 4 k-points, spin-polarised): 4.1 to 5.4 min each on 16 vCPUs (AMD EPYC).", "PBEsol+U single point, 6 runs (30 atoms, 18 k-points, spin-polarised): 5 to 8 s each on 4 vCPUs, summing to 40 s.", "PBEsol+U search for the lowest filling of the orbitals (30 atoms, 18 k-points, spin-polarised, light settings): 11 s on 4 vCPUs (AMD EPYC 9R45).", "Together these used 2.6 vCPU-hours."]}}